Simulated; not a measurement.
{"formula": "Ta2N", "space_group": "P-31m", "property": "optical response and colour of a metal", "method": {"name": "r²SCAN", "program": "dft", "known_error": "In our tests on 21 metals, its reflectance near 633 nm missed the measured one by 4 percentage points in the median, but by 19 to 28 in copper, TiN and AuAl₂, and in an earlier test by 38 in VN."}, "notes": ["The spectrum is that of independent particles, without local fields or spin–orbit coupling. The free electrons' damping isn't calculated, but taken as 0.1 eV. The transitions between bands are smeared by 0.1 eV, and their lifetimes, which would smooth peaks and dips, are left out.", "A reflectance is a flat surface's at normal incidence, and the colour is that of its mirror reflection in daylight. They and ε are means over polarisations. The film is free-standing and has that mean ε, and the sunlight is AM1.5G. The sphere is far smaller than the wavelength, and a value for a range is a mean over photon energy.", "The lowest plasmon is taken as the first energy at which ε₁ rises through zero with an ε₂ under 2, or under 5 if that zero is sharp. The strongest peak of energy loss can lie far higher. Over 8 eV ε₁ often grazes zero, so the plasmon can be many eV wide, and another zero could have counted. Its energy hasn't been tested against measurement."], "structure": {"cell": {"a": 5.292, "c": 4.928}, "sites": [["Ta", "6k", 0.3333, 0, 0.2466], ["N", "1a", 0, 0, 0], ["N", "2d", "1/3", "2/3", 0.5]], "relaxed_in": "r²SCAN", "starting_structure": "a calculated one from the Materials Project"}, "values": {"unscreened_plasma_energy_of_free_electrons_eV": 4.02, "least_unscreened_plasma_energy_over_polarisations_eV": 3.28, "polarisation_of_plasmon_and_onset": "along c", "lowest_plasmon_eV": 21.26, "interband_onset_eV": null, "reflectance_percent": {"450 nm": 48, "550 nm": 53, "633 nm": 52, "650 nm": 53}, "permittivity_at_633_nm": {"ε1": 6.8, "ε2": 24}, "interband_ε2": {"0.5 eV": 23, "0.75 eV": 16, "1 eV": 19, "1.25 eV": 24, "1.5 eV": 28, "2 eV": 24, "3 eV": 20, "5 eV": 11}, "colour_CIELAB": {"L*": 77, "a*": -1, "b*": 4, "C*": 4}, "sunlight_absorbed_by_an_opaque_piece_percent": 47, "daylight_through_a_10_nm_film_percent": 20, "width_of_hyperbolic_range_eV": 0.0, "absorption_of_a_small_sphere_in_water_um2_per_um3": {"400 to 700 nm": 11, "700 to 1350 nm": 4.3}, "mean_interband_ε2_from_800_to_2500_nm": 21}, "ground_state": {"method": "r²SCAN", "program": "dft", "energy_above_hull_meV_per_atom": 0, "magnetic_order": "none"}, "notes_on_the_results": {"notes": ["The free electrons' plasma energy is 4.02 eV (3.3 across c and 5.2 along c). The plasmon is given for light polarised along c, where the crystal conducts best. That polarisation's ε₁ first rises through zero at 1.11 eV, but with an ε₂ of 15 that is too damped to count as a plasmon. The lowest zero that is sharp, or has little loss, is the plasmon at 21.26 eV.", "Up to 8 eV, the mean ε₂ of the transitions between bands has local peaks of 28 at 1.6 eV and 10 at 6.7 eV. For light polarised along c, the ε₂ of the transitions between bands is already over 1 at 0.3 eV, the lowest energy that is looked at, so no onset is given. A clear window, in which it stays under 1 just above the plasmon, is looked for only where the plasmon lies under 5 eV.", "At 633 nm, by axis, ε is 5.2 + 29i across c and 10 + 14i along c. Depending on the polarisation, it reflects 57% across c and 43% along c, a contrast of 14 points.", "The absorption of a small sphere of it in water has no strong, clear peak between 0.5 and 5 eV, but rises to 46 μm² per μm³ by 5 eV. The sphere's plasmon needs ε₁ near −3.5 and a small ε₂.", "From 4.05 eV to 4.64 eV, ε₁ is negative for one polarisation and positive for another, and that is the widest of several such stretches. But to count as hyperbolic it has to be larger in size than ε₂ in both, and no such range is 0.05 eV wide. Within that stretch it comes nearest at 4.40 eV, where ε is 0.83 + 13i across c and −0.86 + 13i along c."]}, "run_times": {"this_property": ["r²SCAN single point with independent-particle optics (9 atoms, 576 k-points, 68 empty bands): 18 min on 4 vCPUs (AMD EPYC)."]}}